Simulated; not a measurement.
{"formula": "Ba2VF8", "space_group": "C2/m", "property": "Bader charges", "method": {"name": "r²SCAN+U (U = 1 eV on V), with Bader's analysis of the density", "program": "our DFT code", "known_error": "In our tests on over 100 crystals, our DFT code's and VASP's mean charges of an element differed by 0.01 e in the median, and by about 0.3 e at most, in perchlorates, where our DFT code's match a calculation with all the electrons."}, "notes": ["Sites are numbered by element in the order of the structure's list, and are given only where an element's atoms differ by 0.05 e or more.", "A Bader charge is not an oxidation state: in a salt it's usually smaller, and in an alloy it also counts how the atoms share the space.", "Our own script averages the atoms' charges, and gives any maximum of the density on a bond between two like atoms of a non-metal or metalloid to those atoms.", "The remaining notes are on the crystal's structure and ground state.", "In our tests on five chlorides and bromides, the gap in r²SCAN with a U was up to 1.5 eV too narrow. We have tested no fluoride, whose gap may be several eV too narrow.", "r²SCAN+U can choose the wrong magnetic order, or give one to a crystal that really has none.", "A U can give moments to a compound with one d electron that really has none, as it does the metal SrVO₃, and VO₂, whose ions really pair."], "caution": "The crystal's structure or ground state is in some doubt; see the notes after the results.", "values": {"mean_charges_e": {"Ba": 1.75, "V": 2.45, "F": -0.74}, "charges_of_unlike_sites_e": {"F1": -0.85, "F2": -0.72, "F3": -0.7}, "mean_basin_volumes_Å3": {"Ba": 24.2, "V": 6.3, "F": 14.4}}, "structure": {"cell": {"a": 6.351, "b": 14.874, "c": 4.702, "beta": 130.08}, "sites": [["Ba", "4g", 0, 0.3384, 0], ["V", "2a", 0, 0, 0], ["F", "4h", 0, 0.2401, 0.5], ["F", "4i", 0.2278, 0, 0.8776], ["F", "8j", 0.2219, 0.0884, 0.3362]], "relaxed_in": "r²SCAN+U (U = 1 eV on V)", "starting_structure": "a calculated one from the Alexandria database"}, "ground_state": {"method": "r²SCAN+U", "program": "our DFT code", "energy_above_hull_meV_per_atom": 24, "magnetic_order": "ferromagnetic", "kind_of_order_is_decided_in_this_method": false}, "notes_on_the_results": {"notes": ["The remaining notes are on the crystal's structure and ground state.", "The magnetic order is undecided, since the lowest states are too close to rank with confidence.", "The gap depends on the order: in r²SCAN+U and on the same k-points, another state, with opposed spins and no net moment, has a gap that is 0.16 eV wider."]}, "run_times": {"this_property": ["Our DFT code, r²SCAN+U single point with Bader charges (11 atoms, 216 k-points, spin-polarised): 21 s on 16 vCPUs (AMD EPYC)."]}}